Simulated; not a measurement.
{"formula": "Ni2Ge(BO3)2", "space_group": "R-3", "property": "altermagnetism and spin splitting", "method": {"name": "r²SCAN+U+rVV10 (U = 2.4 eV on Ni)", "program": "dft", "known_error": "Its classing of a given order agreed with a second analysis for all 137 antiferromagnets in our tests, so it is as sure as the calculated order and structure."}, "notes": ["These values belong to the calculated collinear order, which may well not be the real one, and another order would have others.", "The remaining notes are on the crystal's structure and ground state.", "In our tests on oxides of divalent Mn or Ni, the gap in r²SCAN with a U was mostly too narrow, by up to 1.8 eV.", "r²SCAN+U+rVV10 can choose the wrong magnetic order, or give one to a crystal that really has none."], "caution": "The crystal's structure or ground state is in some doubt; see the notes after the results.", "values": {"is_altermagnet": false, "largest_spin_moment_within_a_sphere_μB": 1.69}, "structure": {"cell": {"a": 4.733, "c": 17.19}, "sites": [["Ni", "6c", 0, 0, 0.1744], ["Ge", "3a", 0, 0, 0], ["B", "6c", 0, 0, 0.4272], ["O", "18f", 0.0104, 0.2978, 0.5714]], "relaxed_in": "r²SCAN+U+rVV10 (U = 2.4 eV on Ni)", "starting_structure": "a calculated one from the Alexandria database"}, "ground_state": {"method": "r²SCAN+U+rVV10", "program": "dft", "energy_above_hull_meV_per_atom": 237, "magnetic_order": "antiferromagnetic"}, "notes_on_the_results": {"notes": ["In the calculated order, spins are opposed in all of the Ni–Ni pairs at 2.75 Å. The real crystal's pattern can be another.", "It isn't an altermagnet, since an inversion takes one spin's atoms to the other's, which makes the two spins' bands the same at every k-point. None of the orders that were searched is one.", "The remaining notes are on the crystal's structure and ground state.", "The crystal's relaxation began in space group P-3 with 11 atoms in the primitive cell, and didn't keep that symmetry.", "The lowest calculated mixture of competing phases rests on the fitted energy of Ni, with which that metal's compounds are usually off by 0.1 eV for each of its atoms, and seldom by over 0.3. Alloys and other metal-rich compounds of Ni are left out in r²SCAN+U+rVV10, and one of them might lower the mixture."]}}